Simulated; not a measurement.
{"formula": "Ag2InGa3", "space_group": "R-3m", "property": "optical response and colour of a metal", "method": {"name": "r²SCAN", "program": "dft", "known_error": "In our tests on 21 metals, its reflectance near 633 nm missed the measured one by 4 percentage points in the median, but by 19 to 28 in copper, TiN and AuAl₂, and in an earlier test by 38 in VN."}, "notes": ["The spectrum is that of independent particles, without local fields or spin–orbit coupling. The free electrons' damping isn't calculated, but taken as 0.1 eV. The transitions between bands are smeared by 0.1 eV, and their lifetimes, which would smooth peaks and dips, are left out.", "A reflectance is a flat surface's at normal incidence, and the colour is that of its mirror reflection in daylight. They and ε are means over polarisations. The film is free-standing and has that mean ε, and the sunlight is AM1.5G. The sphere is far smaller than the wavelength, and a value for a range is a mean over photon energy.", "r²SCAN puts the filled d bands of Ag too high, so any transitions from them begin too low, in a true metal by some tenths of an eV.", "The lowest plasmon is taken as the first energy at which ε₁ rises through zero with an ε₂ under 2, or under 5 if that zero is sharp. The strongest peak of energy loss can lie far higher. Over 8 eV ε₁ often grazes zero, so the plasmon can be many eV wide, and another zero could have counted. Its energy hasn't been tested against measurement."], "values": {"unscreened_plasma_energy_of_free_electrons_eV": 6.96, "least_unscreened_plasma_energy_over_polarisations_eV": 6.28, "polarisation_of_plasmon_and_onset": "across c", "lowest_plasmon_eV": 11.62, "interband_onset_eV": null, "reflectance_percent": {"450 nm": 84, "550 nm": 83, "633 nm": 83, "650 nm": 84}, "permittivity_at_633_nm": {"ε1": -34, "ε2": 23}, "interband_ε2": {"0.5 eV": 178, "0.75 eV": 79, "1 eV": 71, "1.25 eV": 60, "1.5 eV": 40, "2 eV": 21, "3 eV": 9.7, "5 eV": 1.7}, "plasmonic_quality_−ε1/ε2_at_633_nm": 1.5, "colour_CIELAB": {"L*": 93, "a*": 0, "b*": 0, "C*": 0}, "sunlight_absorbed_by_an_opaque_piece_percent": 16, "daylight_through_a_10_nm_film_percent": 14, "width_of_hyperbolic_range_eV": 0.0, "absorption_of_a_small_sphere_in_water_um2_per_um3": {"400 to 700 nm": 5.2, "700 to 1350 nm": 1.6}, "mean_interband_ε2_from_800_to_2500_nm": 74}, "structure": {"cell": {"a": 6.319, "c": 19.738}, "sites": [["Ag", "3a", 0, 0, 0], ["Ag", "9e", 0.5, 0, 0], ["In", "6c", 0, 0, 0.2164], ["Ga", "18h", 0.1555, 0.8445, 0.5581]], "relaxed_in": "r²SCAN", "starting_structure": "a calculated one from the Alexandria database"}, "ground_state": {"method": "r²SCAN", "program": "dft", "energy_above_hull_meV_per_atom": 134, "magnetic_order": "none"}, "notes_on_the_results": {"notes": ["The free electrons' plasma energy is 6.96 eV (7.3 across c and 6.3 along c). The plasmon is given for light polarised across c, where the crystal conducts best. With the transitions between bands, the lowest plasmon lies at 11.62 eV, where that polarisation's ε₁ rises through zero and ε₂, with the free electrons' part, is 0.65.", "For light polarised across c, the ε₂ of the transitions between bands is already over 1 at 0.3 eV, the lowest energy that is looked at, so no onset is given. A clear window, in which it stays under 1 just above the plasmon, is looked for only where the plasmon lies under 5 eV.", "At 633 nm, by axis, ε is −41 + 18i across c and −18 + 32i along c. Depending on the polarisation, it reflects 89% across c and 72% along c, a contrast of 17 points.", "The absorption of a small sphere of it in water has no strong, clear peak between 0.5 and 5 eV, but rises to 203 μm² per μm³ by 5 eV. The sphere's plasmon needs ε₁ near −3.5 and a small ε₂."]}, "run_times": {"this_property": ["r²SCAN single point with independent-particle optics (12 atoms, 320 k-points, 158 bands, k·p interpolation between the k-points): 2.4 min on 4 vCPUs (Intel Xeon)."]}}